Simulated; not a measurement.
{"molecule": "InH2I", "what": "The cross section and rate for the ionisation of dihydridoiodoindium by electrons, with its polarisability, in the gas", "formula": "H2IIn", "about": "Each species is calculated as one molecule in vacuum, in its lowest form found. Molecules are chosen to fill series, and some have never been made.", "series": ["The ions of MH2I, in the gas", "The ions of InIX2, in the gas", "The ions of InH2X, in the gas", "The ions of InHₙI, in the gas", "The ions of InH₃₋ₙIₙ, in the gas"], "method": {"structure": "The lowest form found of the neutral, a singlet, from starts that the learned potential OrbMol-v2 proposed. It was relaxed in ωB97X-D3(BJ), in PySCF.", "cross_section": "The binary-encounter-Bethe (BEB) model of Kim and Rudd (Phys. Rev. A 50, 3954), a formula with no fitted constant, on the binding and kinetic energies of Hartree–Fock orbitals from PySCF 2.15.1. Those are in def2-TZVP. The level with the largest share (93%) of the orbital that ωB97X-D3(BJ)'s ion lacks is moved to ωB97M-V's vertical ionisation energy, as is any that lies above that, and the others keep Hartree–Fock's energies, which are often too deep. The rates depend strongly on those levels, so they're rougher than the peak. It's the total over all the ions that a collision gives, but leaves out excitation followed by autoionisation. Orbitals of like energies are listed together. Atoms beyond Ne have that basis uncontracted, and SBKJC core potentials, after Huo and Kim (Chem. Phys. Lett. 319, 576). Ionisation from those cores is left out.", "on_G₀W₀'s_levels": "The same sum, on ωB97X-D3(BJ)'s orbitals in that basis, with their binding energies from PySCF's G₀W₀ (density-fitted, by analytic continuation), and with no level moved. Each estimates a band of the photoelectron spectrum, without spin–orbit coupling, though beyond about 20 eV a real band often breaks up into satellites. Levels that DFT puts deeper than 40 eV only keep DFT's energies, and are marked so. A level's make-up is Löwdin's, in the free atoms' orbitals.", "dipole_and_polarisability": "ωB97M-V without its VV10 term, in PySCF, with all electrons in x2c-TZVPPall and diffuse functions. The polarisability is the electronic part alone, from the dipole in small static fields."}, "checks_against_measurements": ["On 13 measured peak cross sections of main-group molecules (etchants, CO2 and halides of Si, Ga, Ge and Sn), BEB on Hartree–Fock's levels is off by a mean of 1.54 Å² (20.6%), and it misses the limits that were set beforehand (20% in values, 50% in their differences, and 85% of those with the right sign). Its mean signed error is -9.8%, and its largest is 3.71 Å². Its differences between related molecules are 38% off, and 10 of the 11 that are clearly not zero have the right sign. On those 13, BEB on G₀W₀'s levels is off by 22.7%, and misses the limits too. On 7 more (alcohols, oxides of nitrogen and C2H2), which are too few to judge, the two are off by 12.5% and 20.6%, or 16.1% and 19.5% with a rough value for SiMe4.", "The rates, and the cross sections away from the peak, aren't checked.", "On 240 measured photoelectron bands up to 20 eV, of 50 small closed-shell molecules with no metal (matched in order), G₀W₀ is off by a mean of 0.24 eV (1.6%) and at most 1.0 eV, which passes the limit of 3% that was set beforehand. On 58 measured first bands of closed shells, many with heavy atoms, G₀W₀ is off by a mean of 0.15 eV (1.3%) and at most 0.5 eV, which passes the limit of 3% that was set beforehand. Radicals' aren't checked.", "On 16 measured polarisabilities (of hydrides, halides, three metallocenes and OsO4), ωB97M-V is off by a mean of 0.31 Å³ (3.6%), which passes the limit of 6% that was set beforehand, as do its trends. It had no case like this one, so this counts as unchecked."], "vertical_ionisation_energy_eV": {"ωB97M-V": 9.35, "PBE0-D3(BJ)": 9.29, "r²SCAN-D4": 9.23, "B2GP-PLYP-D3(BJ)": 9.35, "CCSD(T)": 9.39}, "Hartree–Fock_orbitals_[binding_eV,kinetic_eV,electrons]": [[9.8, 14.6, 2, "moved to the ionisation energy"], [10.1, 12.8, 2], [10.9, 17.0, 2], [12.1, 16.8, 2], [15.3, 16.3, 2], [23.7, 13.9, 2], [28.9, 121.1, 10], [98.3, 89.6, 6], [145.6, 59.7, 2]], "BEB_cross_section_Å²": {"10 eV": 0.151, "12 eV": 1.17, "15 eV": 3.08, "20 eV": 5.64, "30 eV": 8.37, "50 eV": 10.1, "70 eV": 10.1, "100 eV": 9.44, "200 eV": 7.19, "500 eV": 4.18, "1000 eV": 2.54}, "its_peak": {"eV": 59, "Å²": 10.2}, "BEB_rate_coefficient_for_Maxwellian_electrons_m³_per_s": {"kT = 2 eV": {"value": 5.5e-16, "with_the_methods'_highest_and_lowest_ionisation_energies": [5.4e-16, 5.7e-16]}, "kT = 3 eV": {"value": 3.9e-15, "with_the_methods'_highest_and_lowest_ionisation_energies": [3.8e-15, 4e-15]}, "kT = 5 eV": {"value": 2.1e-14, "with_the_methods'_highest_and_lowest_ionisation_energies": [2.1e-14, 2.2e-14]}, "kT = 10 eV": {"value": 9.1e-14, "with_the_methods'_highest_and_lowest_ionisation_energies": [9e-14, 9.2e-14]}}, "on_G₀W₀'s_levels": {"G₀W₀_levels_[binding_eV,kinetic_eV,electrons,make-up]": [[9.5, 15.3, 2, "88% I 5p"], [9.8, 13.1, 2, "93% I 5p"], [10.6, 17.7, 2, "68% I 5p"], [11.6, 17.2, 2, "57% H 1s, 29% In 5p"], [14.7, 17.4, 2, "48% In 5s, 33% H 1s"], [20.6, 17.7, 2, "81% I 5s"], [25.3, 118.9, 10, "98% In 4d"], [86.0, 89.9, 6, "100% In 4p", "DFT's"], [129.2, 60.5, 2, "99% In 4s", "DFT's"]], "BEB_cross_section_Å²": {"10 eV": 0.134, "12 eV": 1.28, "15 eV": 3.26, "20 eV": 5.9, "30 eV": 8.89, "50 eV": 10.8, "70 eV": 10.8, "100 eV": 10.0, "200 eV": 7.68, "500 eV": 4.47, "1000 eV": 2.72}, "its_peak": {"eV": 59, "Å²": 10.9}, "BEB_rate_coefficient_for_Maxwellian_electrons_m³_per_s": {"kT = 2 eV": 5.8e-16, "kT = 3 eV": 4.1e-15, "kT = 5 eV": 2.2e-14, "kT = 10 eV": 9.6e-14}, "agreement": "Its first level, at 9.54 eV, is within 1% of ωB97M-V's vertical ionisation energy without its spin–orbit shift. Its peak is 6% above that on Hartree–Fock's levels, and its rate at kT = 3 eV is 6% above theirs."}, "in_ωB97M-V": {"dipole_moment_D": 2.15, "mean_polarisability_Å³": 11.0}, "atoms_in_ωB97X-D3(BJ)_Å": "In 0.000 0.000 0.000; H 0.426 -1.158 -1.176; H -0.069 1.700 -0.097; I -0.658 -0.996 2.341", "run_times": ["ωB97X-D3(BJ) relaxations of a neutral species, with its vibrations, and its single points in four functionals and with spin–orbit coupling, and its ions at that structure, its Hartree–Fock orbitals and its dipole in small fields, in PySCF (4 atoms): 172 s on 4 vCPUs (AMD EPYC).", "ωB97X-D3(BJ) single points of a neutral and its cation, with the neutral's Hartree–Fock orbitals and G0W0 levels, in PySCF (4 atoms): 28 s on 4 vCPUs (AMD EPYC)."]}